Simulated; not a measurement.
{"formula": "Mn5SiC", "space_group": "Cmcm", "property": "Bader charges", "method": {"name": "r²SCAN, with Bader's analysis of the density", "program": "our DFT code", "known_error": "In our tests on over 100 crystals, our DFT code's and VASP's mean charges of an element differed by 0.01 e in the median, and by about 0.3 e at most, in perchlorates, where our DFT code's match a calculation with all the electrons."}, "notes": ["Sites are numbered by element in the order of the structure's list, and are given only where an element's atoms differ by 0.05 e or more.", "A Bader charge is not an oxidation state: in a salt it's usually smaller, and in an alloy it also counts how the atoms share the space.", "Our own script averages the atoms' charges, and gives any maximum of the density on a bond between two like atoms of a non-metal or metalloid to those atoms.", "Electrons between the atoms, as in an electride, count as an atom's unless the density has a maximum there.", "The remaining notes are on the crystal's structure and ground state.", "r²SCAN can give a metal moments that are too large, or that the real one lacks, and can choose the wrong order.", "r²SCAN's large moments on Mn made several metals' volumes over 5% too large in our tests."], "structure": {"cell": {"a": 10.192, "b": 8.13, "c": 7.548}, "sites": [["Mn", "4c", 0, 0.0425, 0.25], ["Mn", "4c", 0, 0.6364, 0.25], ["Mn", "8e", 0.3767, 0, 0], ["Mn", "8g", 0.1244, 0.3197, 0.25], ["Mn", "16h", 0.1475, 0.1628, 0.5595], ["Si", "8g", 0.2487, 0.0785, 0.25], ["C", "8f", 0, 0.3124, 0.0436]], "relaxed_in": "r²SCAN", "starting_structure": "a measured one from the Crystallography Open Database"}, "values": {"mean_charges_e": {"Mn": 0.42, "Si": -0.66, "C": -1.45}, "charges_of_unlike_sites_e": {"Mn1": 0.43, "Mn2": 0.61, "Mn3": 0.3, "Mn4": 0.32, "Mn5": 0.48}, "mean_basin_volumes_Å3": {"Mn": 10.9, "Si": 14.5, "C": 9.4}}, "ground_state": {"method": "r²SCAN", "program": "our DFT code", "energy_above_hull_meV_per_atom": 15, "magnetic_order": "ferrimagnetic"}, "notes_on_the_results": {"notes": ["The remaining notes are on the crystal's structure and ground state.", "The crystal's relaxation began in space group Cmc2_1 with 28 atoms in the primitive cell, and ended within 0.03 Å of the higher symmetry of space group Cmcm."]}, "run_times": {"this_property": ["Our DFT code, r²SCAN single point with Bader charges (28 atoms, 300 k-points, spin-polarised): 5.3 min on 16 vCPUs (AMD EPYC)."]}}